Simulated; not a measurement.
{"series": "on several surfaces: Ge₂H₆ binds at X–H and loses GeH₃ as GeH₄", "what_changes": "the surface", "about": "These values are gathered from the members' own records, and the series may have further members that aren't given here. A pair of members is compared in the methods that have both. The methods disagree on it if two put it in opposite orders, each by more than any stated margin, and it's otherwise too close to tell if one is within that margin. Signs are counted likewise. A percentage is null where the mean size is within the margin. Agreement between methods doesn't show that they're right.", "quantities": [{"quantity": "the barrier from the lowest earlier minimum on the surface to the saddle, in eV", "methods_and_checks": [{"for": ["Si(100)-(2×1), with one H on each dimer atom"], "about": "Plane-wave PAW DFT on slabs in VASP 6.6.1, with no zero-point terms. A learned potential proposed the structures, r²SCAN+rVV10 converged them, and any other method is a single point on those. This sort of step hasn't been checked against measurements. Where 17 of our saddles' energies from the gas were set against experiments, mostly for small molecules on silicon and metals, r²SCAN+rVV10 was off by 0.38 eV on average (70% of their mean size), and too low in 16. On the same structures the error was 0.30 eV (55%) in rev-vdW-DF2, 0.28 eV (51%) in RPBE. These checks, and any counts of repeated searches, are from calculations in our DFT code, another code. On our DFT code's structures for 81 cases, VASP's barriers and energies differed from that code's by a mean 0.016 eV in r²SCAN+rVV10 (1.4% of their mean size), by 0.009 eV or less in HSE06-D3(BJ) and RPBE (under 1%), and by 0.031 eV in rev-vdW-DF2 (3%). In the 38 quickest of 64 cases that were repeated whole, r²SCAN+rVV10's values differed by a median 0.013 eV (1%). But three of those searches ended with another path or site, and had values up to fourfold, or 1.5 eV, apart. RPBE has no dispersion term, so can put a state that dispersion binds, as it does a large adsorbed molecule, far too high. The methods' agreement is therefore also counted without it. A value “on a cluster” is a hybrid's on the slab, corrected to the named method on a cluster that is cut from it, and so isn't independent of that hybrid's."}, {"for": ["hydroxylated monoclinic HfO₂(-111), with 2.3 terminal OH and 2.3 bridging OH per nm²", "hydroxylated α-Al₂O₃(0001), with 15.3 bridging OH per nm²"], "about": "Plane-wave PAW DFT on slabs in VASP 6.6.1, with no zero-point terms. A learned potential proposed the structures, r²SCAN+rVV10 converged them, and any other method is a single point on those. This sort of step missed our check against measurements. Against 4 measured apparent activation energies, of silanes with silica's OH and of water with Al–CH₃, with zero-point terms added, r²SCAN+rVV10 was off by 0.27 eV on average (31% of their mean size), and too low in 2. On the same structures the error was 0.26 eV (30%) in HSE06-D3(BJ), 0.28 eV (33%) in rev-vdW-DF2, 0.48 eV (56%) in RPBE. Of 5 differences over 0.3 eV between those cases, r²SCAN+rVV10 had the right sign in 3, and was off by 0.45 eV (55%) on average. One reference was measured in supercritical CO₂, and one is our slope through two measured rates. No barrier of a metal precursor, or on a nitride, was checked. As a rough test of energies, one molecule's ligand exchanges in r²SCAN+rVV10 released this share of a whole cycle's measured heat, which includes the film's condensation: 72% for Al₂O₃. These checks, and any counts of repeated searches, are from calculations in our DFT code, another code. On our DFT code's structures for 81 cases, VASP's barriers and energies differed from that code's by a mean 0.016 eV in r²SCAN+rVV10 (1.4% of their mean size), by 0.009 eV or less in HSE06-D3(BJ) and RPBE (under 1%), and by 0.031 eV in rev-vdW-DF2 (3%). In the 38 quickest of 64 cases that were repeated whole, r²SCAN+rVV10's values differed by a median 0.013 eV (1%). But three of those searches ended with another path or site, and had values up to fourfold, or 1.5 eV, apart. RPBE has no dispersion term, so can put a state that dispersion binds, as it does a large adsorbed molecule, far too high. The methods' agreement is therefore also counted without it."}, {"for": ["α-cristobalite SiO₂(101) with 4.9 single silanols per nm²", "β-Si₃N₄(0001) with 6.0 NH₂ and 6.0 NH per nm²"], "about": "Plane-wave PAW DFT on slabs in VASP 6.6.1, with no zero-point terms. A learned potential proposed the structures, r²SCAN+rVV10 converged them, and any other method is a single point on those. This sort of step missed our check against measurements. Against 4 measured apparent activation energies, of silanes with silica's OH and of water with Al–CH₃, with zero-point terms added, r²SCAN+rVV10 was off by 0.27 eV on average (31% of their mean size), and too low in 2. On the same structures the error was 0.26 eV (30%) in HSE06-D3(BJ), 0.28 eV (33%) in rev-vdW-DF2, 0.48 eV (56%) in RPBE. Of 5 differences over 0.3 eV between those cases, r²SCAN+rVV10 had the right sign in 3, and was off by 0.45 eV (55%) on average. One reference was measured in supercritical CO₂, and one is our slope through two measured rates. No barrier of a metal precursor, or on a nitride, was checked. As a rough test of energies, one molecule's ligand exchanges in r²SCAN+rVV10 released this share of a whole cycle's measured heat, which includes the film's condensation: 72% for Al₂O₃. These checks, and any counts of repeated searches, are from calculations in our DFT code, another code. On our DFT code's structures for 81 cases, VASP's barriers and energies differed from that code's by a mean 0.016 eV in r²SCAN+rVV10 (1.4% of their mean size), by 0.009 eV or less in HSE06-D3(BJ) and RPBE (under 1%), and by 0.031 eV in rev-vdW-DF2 (3%). In the 38 quickest of 64 cases that were repeated whole, r²SCAN+rVV10's values differed by a median 0.013 eV (1%). But three of those searches ended with another path or site, and had values up to fourfold, or 1.5 eV, apart. RPBE has no dispersion term, so can put a state that dispersion binds, as it does a large adsorbed molecule, far too high. The methods' agreement is therefore also counted without it. A value “on a cluster” is a hybrid's on the slab, corrected to the named method on a cluster that is cut from it, and so isn't independent of that hybrid's."}], "members": [{"member": "Si(100)-(2×1), with one H on each dimer atom", "note": "Its own record lists a doubt.", "r²SCAN+rVV10": 2.4, "CCSD(T) on a cluster": 2.78, "HSE06-D3(BJ)": 2.46, "rev-vdW-DF2": 2.2, "RPBE": 2.24, "ωB97M-V on a cluster": 2.76}, {"member": "hydroxylated monoclinic HfO₂(-111), with 2.3 terminal OH and 2.3 bridging OH per nm²", "r²SCAN+rVV10": 1.17, "HSE06-D3(BJ)": 1.17, "rev-vdW-DF2": 1.15, "RPBE": 1.3}, {"member": "hydroxylated α-Al₂O₃(0001), with 15.3 bridging OH per nm²", "r²SCAN+rVV10": 1.88, "HSE06-D3(BJ)": 1.88, "rev-vdW-DF2": 1.75, "RPBE": 2.3}, {"member": "α-cristobalite SiO₂(101) with 4.9 single silanols per nm²", "r²SCAN+rVV10": 1.94, "CCSD(T) on a cluster": 2.14, "HSE06-D3(BJ)": 1.95, "rev-vdW-DF2": 1.84, "RPBE": 1.85, "ωB97M-V on a cluster": 2.03}, {"member": "β-Si₃N₄(0001) with 6.0 NH₂ and 6.0 NH per nm²", "r²SCAN+rVV10": 1.4, "CCSD(T) on a cluster": 1.56, "HSE06-D3(BJ)": 1.39, "rev-vdW-DF2": 1.35, "RPBE": 1.77, "ωB97M-V on a cluster": 1.52}], "agreement": {"margin": 0.03, "all methods but CCSD(T) on a cluster and RPBE and ωB97M-V on a cluster": {"on_each_member's_sign": {"agree": 5, "disagree": 0}, "on_each_pair's_order": {"agree": 10, "disagree": 0}}, "all methods": {"on_each_member's_sign": {"agree": 5, "disagree": 0}, "on_each_pair's_order": {"agree": 8, "disagree": 2}}, "HSE06-D3(BJ) against r²SCAN+rVV10": {"on_each_member's_sign": {"agree": 5, "disagree": 0}, "on_each_pair's_order": {"agree": 10, "disagree": 0}, "mean_difference": 0.012, "mean_absolute_difference_as_percent_of_the_mean_size": 0.9, "mean_absolute_difference_in_changes_between_members_as_percent_of_their_mean_size": 5.0}, "rev-vdW-DF2 against r²SCAN+rVV10": {"on_each_member's_sign": {"agree": 5, "disagree": 0}, "on_each_pair's_order": {"agree": 10, "disagree": 0}, "mean_difference": -0.1, "mean_absolute_difference_as_percent_of_the_mean_size": 5.7, "mean_absolute_difference_in_changes_between_members_as_percent_of_their_mean_size": 14.7}, "RPBE against r²SCAN+rVV10": {"on_each_member's_sign": {"agree": 5, "disagree": 0}, "on_each_pair's_order": {"agree": 8, "disagree": 2}, "mean_difference": 0.134, "mean_absolute_difference_as_percent_of_the_mean_size": 13.3, "mean_absolute_difference_in_changes_between_members_as_percent_of_their_mean_size": 54.0}, "CCSD(T) on a cluster against r²SCAN+rVV10": {"on_each_member's_sign": {"agree": 3, "disagree": 0}, "on_each_pair's_order": {"agree": 3, "disagree": 0}, "mean_difference": 0.247, "mean_absolute_difference_as_percent_of_the_mean_size": 12.9, "mean_absolute_difference_in_changes_between_members_as_percent_of_their_mean_size": 22.0}, "ωB97M-V on a cluster against r²SCAN+rVV10": {"on_each_member's_sign": {"agree": 3, "disagree": 0}, "on_each_pair's_order": {"agree": 3, "disagree": 0}, "mean_difference": 0.19, "mean_absolute_difference_as_percent_of_the_mean_size": 9.9, "mean_absolute_difference_in_changes_between_members_as_percent_of_their_mean_size": 27.0}}}, {"quantity": "the largest rise on the whole way from the reactants to the products, any desorption included, in eV", "methods_and_checks": [{"for": ["Si(100)-(2×1), with one H on each dimer atom"], "about": "Plane-wave PAW DFT on slabs in VASP 6.6.1, with no zero-point terms. A learned potential proposed the structures, r²SCAN+rVV10 converged them, and any other method is a single point on those. This sort of step hasn't been checked against measurements. Where 17 of our saddles' energies from the gas were set against experiments, mostly for small molecules on silicon and metals, r²SCAN+rVV10 was off by 0.38 eV on average (70% of their mean size), and too low in 16. On the same structures the error was 0.30 eV (55%) in rev-vdW-DF2, 0.28 eV (51%) in RPBE. These checks, and any counts of repeated searches, are from calculations in our DFT code, another code. On our DFT code's structures for 81 cases, VASP's barriers and energies differed from that code's by a mean 0.016 eV in r²SCAN+rVV10 (1.4% of their mean size), by 0.009 eV or less in HSE06-D3(BJ) and RPBE (under 1%), and by 0.031 eV in rev-vdW-DF2 (3%). In the 38 quickest of 64 cases that were repeated whole, r²SCAN+rVV10's values differed by a median 0.013 eV (1%). But three of those searches ended with another path or site, and had values up to fourfold, or 1.5 eV, apart. RPBE has no dispersion term, so can put a state that dispersion binds, as it does a large adsorbed molecule, far too high. The methods' agreement is therefore also counted without it. A value “on a cluster” is a hybrid's on the slab, corrected to the named method on a cluster that is cut from it, and so isn't independent of that hybrid's."}, {"for": ["hydroxylated monoclinic HfO₂(-111), with 2.3 terminal OH and 2.3 bridging OH per nm²", "hydroxylated α-Al₂O₃(0001), with 15.3 bridging OH per nm²"], "about": "Plane-wave PAW DFT on slabs in VASP 6.6.1, with no zero-point terms. A learned potential proposed the structures, r²SCAN+rVV10 converged them, and any other method is a single point on those. This sort of step missed our check against measurements. Against 4 measured apparent activation energies, of silanes with silica's OH and of water with Al–CH₃, with zero-point terms added, r²SCAN+rVV10 was off by 0.27 eV on average (31% of their mean size), and too low in 2. On the same structures the error was 0.26 eV (30%) in HSE06-D3(BJ), 0.28 eV (33%) in rev-vdW-DF2, 0.48 eV (56%) in RPBE. Of 5 differences over 0.3 eV between those cases, r²SCAN+rVV10 had the right sign in 3, and was off by 0.45 eV (55%) on average. One reference was measured in supercritical CO₂, and one is our slope through two measured rates. No barrier of a metal precursor, or on a nitride, was checked. As a rough test of energies, one molecule's ligand exchanges in r²SCAN+rVV10 released this share of a whole cycle's measured heat, which includes the film's condensation: 72% for Al₂O₃. These checks, and any counts of repeated searches, are from calculations in our DFT code, another code. On our DFT code's structures for 81 cases, VASP's barriers and energies differed from that code's by a mean 0.016 eV in r²SCAN+rVV10 (1.4% of their mean size), by 0.009 eV or less in HSE06-D3(BJ) and RPBE (under 1%), and by 0.031 eV in rev-vdW-DF2 (3%). In the 38 quickest of 64 cases that were repeated whole, r²SCAN+rVV10's values differed by a median 0.013 eV (1%). But three of those searches ended with another path or site, and had values up to fourfold, or 1.5 eV, apart. RPBE has no dispersion term, so can put a state that dispersion binds, as it does a large adsorbed molecule, far too high. The methods' agreement is therefore also counted without it."}, {"for": ["α-cristobalite SiO₂(101) with 4.9 single silanols per nm²", "β-Si₃N₄(0001) with 6.0 NH₂ and 6.0 NH per nm²"], "about": "Plane-wave PAW DFT on slabs in VASP 6.6.1, with no zero-point terms. A learned potential proposed the structures, r²SCAN+rVV10 converged them, and any other method is a single point on those. This sort of step missed our check against measurements. Against 4 measured apparent activation energies, of silanes with silica's OH and of water with Al–CH₃, with zero-point terms added, r²SCAN+rVV10 was off by 0.27 eV on average (31% of their mean size), and too low in 2. On the same structures the error was 0.26 eV (30%) in HSE06-D3(BJ), 0.28 eV (33%) in rev-vdW-DF2, 0.48 eV (56%) in RPBE. Of 5 differences over 0.3 eV between those cases, r²SCAN+rVV10 had the right sign in 3, and was off by 0.45 eV (55%) on average. One reference was measured in supercritical CO₂, and one is our slope through two measured rates. No barrier of a metal precursor, or on a nitride, was checked. As a rough test of energies, one molecule's ligand exchanges in r²SCAN+rVV10 released this share of a whole cycle's measured heat, which includes the film's condensation: 72% for Al₂O₃. These checks, and any counts of repeated searches, are from calculations in our DFT code, another code. On our DFT code's structures for 81 cases, VASP's barriers and energies differed from that code's by a mean 0.016 eV in r²SCAN+rVV10 (1.4% of their mean size), by 0.009 eV or less in HSE06-D3(BJ) and RPBE (under 1%), and by 0.031 eV in rev-vdW-DF2 (3%). In the 38 quickest of 64 cases that were repeated whole, r²SCAN+rVV10's values differed by a median 0.013 eV (1%). But three of those searches ended with another path or site, and had values up to fourfold, or 1.5 eV, apart. RPBE has no dispersion term, so can put a state that dispersion binds, as it does a large adsorbed molecule, far too high. The methods' agreement is therefore also counted without it. A value “on a cluster” is a hybrid's on the slab, corrected to the named method on a cluster that is cut from it, and so isn't independent of that hybrid's."}], "members": [{"member": "Si(100)-(2×1), with one H on each dimer atom", "note": "Its own record lists a doubt.", "r²SCAN+rVV10": 2.4, "CCSD(T) on a cluster": 2.78, "HSE06-D3(BJ)": 2.46, "rev-vdW-DF2": 2.2, "RPBE": 2.62, "ωB97M-V on a cluster": 2.76}, {"member": "hydroxylated monoclinic HfO₂(-111), with 2.3 terminal OH and 2.3 bridging OH per nm²", "r²SCAN+rVV10": 1.17, "HSE06-D3(BJ)": 1.17, "rev-vdW-DF2": 1.15, "RPBE": 1.56}, {"member": "hydroxylated α-Al₂O₃(0001), with 15.3 bridging OH per nm²", "r²SCAN+rVV10": 1.88, "HSE06-D3(BJ)": 1.88, "rev-vdW-DF2": 1.75, "RPBE": 2.52}, {"member": "α-cristobalite SiO₂(101) with 4.9 single silanols per nm²", "r²SCAN+rVV10": 1.94, "CCSD(T) on a cluster": 2.14, "HSE06-D3(BJ)": 1.95, "rev-vdW-DF2": 1.84, "RPBE": 2.12, "ωB97M-V on a cluster": 2.03}, {"member": "β-Si₃N₄(0001) with 6.0 NH₂ and 6.0 NH per nm²", "r²SCAN+rVV10": 1.4, "CCSD(T) on a cluster": 1.56, "HSE06-D3(BJ)": 1.39, "rev-vdW-DF2": 1.36, "RPBE": 2.02, "ωB97M-V on a cluster": 1.52}], "agreement": {"margin": 0.03, "all methods but CCSD(T) on a cluster and RPBE and ωB97M-V on a cluster": {"on_each_member's_sign": {"agree": 5, "disagree": 0}, "on_each_pair's_order": {"agree": 10, "disagree": 0}}, "all methods": {"on_each_member's_sign": {"agree": 5, "disagree": 0}, "on_each_pair's_order": {"agree": 9, "disagree": 1}}, "HSE06-D3(BJ) against r²SCAN+rVV10": {"on_each_member's_sign": {"agree": 5, "disagree": 0}, "on_each_pair's_order": {"agree": 10, "disagree": 0}, "mean_difference": 0.012, "mean_absolute_difference_as_percent_of_the_mean_size": 0.9, "mean_absolute_difference_in_changes_between_members_as_percent_of_their_mean_size": 5.0}, "rev-vdW-DF2 against r²SCAN+rVV10": {"on_each_member's_sign": {"agree": 5, "disagree": 0}, "on_each_pair's_order": {"agree": 10, "disagree": 0}, "mean_difference": -0.098, "mean_absolute_difference_as_percent_of_the_mean_size": 5.6, "mean_absolute_difference_in_changes_between_members_as_percent_of_their_mean_size": 15.0}, "RPBE against r²SCAN+rVV10": {"on_each_member's_sign": {"agree": 5, "disagree": 0}, "on_each_pair's_order": {"agree": 9, "disagree": 1}, "mean_difference": 0.41, "mean_absolute_difference_as_percent_of_the_mean_size": 23.3, "mean_absolute_difference_in_changes_between_members_as_percent_of_their_mean_size": 44.0}, "CCSD(T) on a cluster against r²SCAN+rVV10": {"on_each_member's_sign": {"agree": 3, "disagree": 0}, "on_each_pair's_order": {"agree": 3, "disagree": 0}, "mean_difference": 0.247, "mean_absolute_difference_as_percent_of_the_mean_size": 12.9, "mean_absolute_difference_in_changes_between_members_as_percent_of_their_mean_size": 22.0}, "ωB97M-V on a cluster against r²SCAN+rVV10": {"on_each_member's_sign": {"agree": 3, "disagree": 0}, "on_each_pair's_order": {"agree": 3, "disagree": 0}, "mean_difference": 0.19, "mean_absolute_difference_as_percent_of_the_mean_size": 9.9, "mean_absolute_difference_in_changes_between_members_as_percent_of_their_mean_size": 27.0}}}, {"quantity": "the saddle's energy from the gas, in eV", "methods_and_checks": [{"for": ["Si(100)-(2×1), with one H on each dimer atom"], "about": "Plane-wave PAW DFT on slabs in VASP 6.6.1, with no zero-point terms. A learned potential proposed the structures, r²SCAN+rVV10 converged them, and any other method is a single point on those. This sort of step hasn't been checked against measurements. Where 17 of our saddles' energies from the gas were set against experiments, mostly for small molecules on silicon and metals, r²SCAN+rVV10 was off by 0.38 eV on average (70% of their mean size), and too low in 16. On the same structures the error was 0.30 eV (55%) in rev-vdW-DF2, 0.28 eV (51%) in RPBE. These checks, and any counts of repeated searches, are from calculations in our DFT code, another code. On our DFT code's structures for 81 cases, VASP's barriers and energies differed from that code's by a mean 0.016 eV in r²SCAN+rVV10 (1.4% of their mean size), by 0.009 eV or less in HSE06-D3(BJ) and RPBE (under 1%), and by 0.031 eV in rev-vdW-DF2 (3%). In the 38 quickest of 64 cases that were repeated whole, r²SCAN+rVV10's values differed by a median 0.013 eV (1%). But three of those searches ended with another path or site, and had values up to fourfold, or 1.5 eV, apart. RPBE has no dispersion term, so can put a state that dispersion binds, as it does a large adsorbed molecule, far too high. The methods' agreement is therefore also counted without it. A value “on a cluster” is a hybrid's on the slab, corrected to the named method on a cluster that is cut from it, and so isn't independent of that hybrid's."}, {"for": ["hydroxylated monoclinic HfO₂(-111), with 2.3 terminal OH and 2.3 bridging OH per nm²", "hydroxylated α-Al₂O₃(0001), with 15.3 bridging OH per nm²"], "about": "Plane-wave PAW DFT on slabs in VASP 6.6.1, with no zero-point terms. A learned potential proposed the structures, r²SCAN+rVV10 converged them, and any other method is a single point on those. This sort of step missed our check against measurements. Against 4 measured apparent activation energies, of silanes with silica's OH and of water with Al–CH₃, with zero-point terms added, r²SCAN+rVV10 was off by 0.27 eV on average (31% of their mean size), and too low in 2. On the same structures the error was 0.26 eV (30%) in HSE06-D3(BJ), 0.28 eV (33%) in rev-vdW-DF2, 0.48 eV (56%) in RPBE. Of 5 differences over 0.3 eV between those cases, r²SCAN+rVV10 had the right sign in 3, and was off by 0.45 eV (55%) on average. One reference was measured in supercritical CO₂, and one is our slope through two measured rates. No barrier of a metal precursor, or on a nitride, was checked. As a rough test of energies, one molecule's ligand exchanges in r²SCAN+rVV10 released this share of a whole cycle's measured heat, which includes the film's condensation: 72% for Al₂O₃. These checks, and any counts of repeated searches, are from calculations in our DFT code, another code. On our DFT code's structures for 81 cases, VASP's barriers and energies differed from that code's by a mean 0.016 eV in r²SCAN+rVV10 (1.4% of their mean size), by 0.009 eV or less in HSE06-D3(BJ) and RPBE (under 1%), and by 0.031 eV in rev-vdW-DF2 (3%). In the 38 quickest of 64 cases that were repeated whole, r²SCAN+rVV10's values differed by a median 0.013 eV (1%). But three of those searches ended with another path or site, and had values up to fourfold, or 1.5 eV, apart. RPBE has no dispersion term, so can put a state that dispersion binds, as it does a large adsorbed molecule, far too high. The methods' agreement is therefore also counted without it."}, {"for": ["α-cristobalite SiO₂(101) with 4.9 single silanols per nm²", "β-Si₃N₄(0001) with 6.0 NH₂ and 6.0 NH per nm²"], "about": "Plane-wave PAW DFT on slabs in VASP 6.6.1, with no zero-point terms. A learned potential proposed the structures, r²SCAN+rVV10 converged them, and any other method is a single point on those. This sort of step missed our check against measurements. Against 4 measured apparent activation energies, of silanes with silica's OH and of water with Al–CH₃, with zero-point terms added, r²SCAN+rVV10 was off by 0.27 eV on average (31% of their mean size), and too low in 2. On the same structures the error was 0.26 eV (30%) in HSE06-D3(BJ), 0.28 eV (33%) in rev-vdW-DF2, 0.48 eV (56%) in RPBE. Of 5 differences over 0.3 eV between those cases, r²SCAN+rVV10 had the right sign in 3, and was off by 0.45 eV (55%) on average. One reference was measured in supercritical CO₂, and one is our slope through two measured rates. No barrier of a metal precursor, or on a nitride, was checked. As a rough test of energies, one molecule's ligand exchanges in r²SCAN+rVV10 released this share of a whole cycle's measured heat, which includes the film's condensation: 72% for Al₂O₃. These checks, and any counts of repeated searches, are from calculations in our DFT code, another code. On our DFT code's structures for 81 cases, VASP's barriers and energies differed from that code's by a mean 0.016 eV in r²SCAN+rVV10 (1.4% of their mean size), by 0.009 eV or less in HSE06-D3(BJ) and RPBE (under 1%), and by 0.031 eV in rev-vdW-DF2 (3%). In the 38 quickest of 64 cases that were repeated whole, r²SCAN+rVV10's values differed by a median 0.013 eV (1%). But three of those searches ended with another path or site, and had values up to fourfold, or 1.5 eV, apart. RPBE has no dispersion term, so can put a state that dispersion binds, as it does a large adsorbed molecule, far too high. The methods' agreement is therefore also counted without it. A value “on a cluster” is a hybrid's on the slab, corrected to the named method on a cluster that is cut from it, and so isn't independent of that hybrid's."}], "members": [{"member": "Si(100)-(2×1), with one H on each dimer atom", "note": "Its own record lists a doubt.", "r²SCAN+rVV10": 2.04, "CCSD(T) on a cluster": 2.28, "HSE06-D3(BJ)": 1.92, "rev-vdW-DF2": 1.83, "RPBE": 2.62, "ωB97M-V on a cluster": 2.25}, {"member": "hydroxylated monoclinic HfO₂(-111), with 2.3 terminal OH and 2.3 bridging OH per nm²", "r²SCAN+rVV10": 0.43, "HSE06-D3(BJ)": 0.3, "rev-vdW-DF2": 0.54, "RPBE": 1.56}, {"member": "hydroxylated α-Al₂O₃(0001), with 15.3 bridging OH per nm²", "r²SCAN+rVV10": 1.49, "HSE06-D3(BJ)": 1.36, "rev-vdW-DF2": 1.39, "RPBE": 2.52}, {"member": "α-cristobalite SiO₂(101) with 4.9 single silanols per nm²", "r²SCAN+rVV10": 1.57, "CCSD(T) on a cluster": 1.73, "HSE06-D3(BJ)": 1.5, "rev-vdW-DF2": 1.52, "RPBE": 2.12, "ωB97M-V on a cluster": 1.61}, {"member": "β-Si₃N₄(0001) with 6.0 NH₂ and 6.0 NH per nm²", "r²SCAN+rVV10": 1.06, "CCSD(T) on a cluster": 1.14, "HSE06-D3(BJ)": 0.94, "rev-vdW-DF2": 1.06, "RPBE": 2.02, "ωB97M-V on a cluster": 1.1}], "agreement": {"margin": 0.03, "all methods but CCSD(T) on a cluster and RPBE and ωB97M-V on a cluster": {"on_each_member's_sign": {"agree": 5, "disagree": 0}, "on_each_pair's_order": {"agree": 10, "disagree": 0}}, "all methods": {"on_each_member's_sign": {"agree": 5, "disagree": 0}, "on_each_pair's_order": {"agree": 9, "disagree": 1}}, "HSE06-D3(BJ) against r²SCAN+rVV10": {"on_each_member's_sign": {"agree": 5, "disagree": 0}, "on_each_pair's_order": {"agree": 10, "disagree": 0}, "mean_difference": -0.114, "mean_absolute_difference_as_percent_of_the_mean_size": 8.6, "mean_absolute_difference_in_changes_between_members_as_percent_of_their_mean_size": 3.5}, "rev-vdW-DF2 against r²SCAN+rVV10": {"on_each_member's_sign": {"agree": 5, "disagree": 0}, "on_each_pair's_order": {"agree": 10, "disagree": 0}, "mean_difference": -0.05, "mean_absolute_difference_as_percent_of_the_mean_size": 7.1, "mean_absolute_difference_in_changes_between_members_as_percent_of_their_mean_size": 19.8}, "RPBE against r²SCAN+rVV10": {"on_each_member's_sign": {"agree": 5, "disagree": 0}, "on_each_pair's_order": {"agree": 9, "disagree": 1}, "mean_difference": 0.85, "mean_absolute_difference_as_percent_of_the_mean_size": 64.5, "mean_absolute_difference_in_changes_between_members_as_percent_of_their_mean_size": 43.2}, "CCSD(T) on a cluster against r²SCAN+rVV10": {"on_each_member's_sign": {"agree": 3, "disagree": 0}, "on_each_pair's_order": {"agree": 3, "disagree": 0}, "mean_difference": 0.16, "mean_absolute_difference_as_percent_of_the_mean_size": 10.3, "mean_absolute_difference_in_changes_between_members_as_percent_of_their_mean_size": 16.3}, "ωB97M-V on a cluster against r²SCAN+rVV10": {"on_each_member's_sign": {"agree": 3, "disagree": 0}, "on_each_pair's_order": {"agree": 3, "disagree": 0}, "mean_difference": 0.0967, "mean_absolute_difference_as_percent_of_the_mean_size": 6.2, "mean_absolute_difference_in_changes_between_members_as_percent_of_their_mean_size": 17.3}}}, {"quantity": "the adsorption energy, in eV", "methods_and_checks": [{"for": ["Si(100)-(2×1), with one H on each dimer atom"], "about": "Plane-wave PAW DFT on slabs in VASP 6.6.1, with no zero-point terms. A learned potential proposed the structures, r²SCAN+rVV10 converged them, and any other method is a single point on those. This sort of step hasn't been checked against measurements. Where 17 of our saddles' energies from the gas were set against experiments, mostly for small molecules on silicon and metals, r²SCAN+rVV10 was off by 0.38 eV on average (70% of their mean size), and too low in 16. On the same structures the error was 0.30 eV (55%) in rev-vdW-DF2, 0.28 eV (51%) in RPBE. These checks, and any counts of repeated searches, are from calculations in our DFT code, another code. On our DFT code's structures for 81 cases, VASP's barriers and energies differed from that code's by a mean 0.016 eV in r²SCAN+rVV10 (1.4% of their mean size), by 0.009 eV or less in HSE06-D3(BJ) and RPBE (under 1%), and by 0.031 eV in rev-vdW-DF2 (3%). In the 38 quickest of 64 cases that were repeated whole, r²SCAN+rVV10's values differed by a median 0.013 eV (1%). But three of those searches ended with another path or site, and had values up to fourfold, or 1.5 eV, apart. RPBE has no dispersion term, so can put a state that dispersion binds, as it does a large adsorbed molecule, far too high. The methods' agreement is therefore also counted without it. A value “on a cluster” is a hybrid's on the slab, corrected to the named method on a cluster that is cut from it, and so isn't independent of that hybrid's."}, {"for": ["hydroxylated monoclinic HfO₂(-111), with 2.3 terminal OH and 2.3 bridging OH per nm²", "hydroxylated α-Al₂O₃(0001), with 15.3 bridging OH per nm²"], "about": "Plane-wave PAW DFT on slabs in VASP 6.6.1, with no zero-point terms. A learned potential proposed the structures, r²SCAN+rVV10 converged them, and any other method is a single point on those. This sort of step missed our check against measurements. Against 4 measured apparent activation energies, of silanes with silica's OH and of water with Al–CH₃, with zero-point terms added, r²SCAN+rVV10 was off by 0.27 eV on average (31% of their mean size), and too low in 2. On the same structures the error was 0.26 eV (30%) in HSE06-D3(BJ), 0.28 eV (33%) in rev-vdW-DF2, 0.48 eV (56%) in RPBE. Of 5 differences over 0.3 eV between those cases, r²SCAN+rVV10 had the right sign in 3, and was off by 0.45 eV (55%) on average. One reference was measured in supercritical CO₂, and one is our slope through two measured rates. No barrier of a metal precursor, or on a nitride, was checked. As a rough test of energies, one molecule's ligand exchanges in r²SCAN+rVV10 released this share of a whole cycle's measured heat, which includes the film's condensation: 72% for Al₂O₃. These checks, and any counts of repeated searches, are from calculations in our DFT code, another code. On our DFT code's structures for 81 cases, VASP's barriers and energies differed from that code's by a mean 0.016 eV in r²SCAN+rVV10 (1.4% of their mean size), by 0.009 eV or less in HSE06-D3(BJ) and RPBE (under 1%), and by 0.031 eV in rev-vdW-DF2 (3%). In the 38 quickest of 64 cases that were repeated whole, r²SCAN+rVV10's values differed by a median 0.013 eV (1%). But three of those searches ended with another path or site, and had values up to fourfold, or 1.5 eV, apart. RPBE has no dispersion term, so can put a state that dispersion binds, as it does a large adsorbed molecule, far too high. The methods' agreement is therefore also counted without it."}, {"for": ["α-cristobalite SiO₂(101) with 4.9 single silanols per nm²", "β-Si₃N₄(0001) with 6.0 NH₂ and 6.0 NH per nm²"], "about": "Plane-wave PAW DFT on slabs in VASP 6.6.1, with no zero-point terms. A learned potential proposed the structures, r²SCAN+rVV10 converged them, and any other method is a single point on those. This sort of step missed our check against measurements. Against 4 measured apparent activation energies, of silanes with silica's OH and of water with Al–CH₃, with zero-point terms added, r²SCAN+rVV10 was off by 0.27 eV on average (31% of their mean size), and too low in 2. On the same structures the error was 0.26 eV (30%) in HSE06-D3(BJ), 0.28 eV (33%) in rev-vdW-DF2, 0.48 eV (56%) in RPBE. Of 5 differences over 0.3 eV between those cases, r²SCAN+rVV10 had the right sign in 3, and was off by 0.45 eV (55%) on average. One reference was measured in supercritical CO₂, and one is our slope through two measured rates. No barrier of a metal precursor, or on a nitride, was checked. As a rough test of energies, one molecule's ligand exchanges in r²SCAN+rVV10 released this share of a whole cycle's measured heat, which includes the film's condensation: 72% for Al₂O₃. These checks, and any counts of repeated searches, are from calculations in our DFT code, another code. On our DFT code's structures for 81 cases, VASP's barriers and energies differed from that code's by a mean 0.016 eV in r²SCAN+rVV10 (1.4% of their mean size), by 0.009 eV or less in HSE06-D3(BJ) and RPBE (under 1%), and by 0.031 eV in rev-vdW-DF2 (3%). In the 38 quickest of 64 cases that were repeated whole, r²SCAN+rVV10's values differed by a median 0.013 eV (1%). But three of those searches ended with another path or site, and had values up to fourfold, or 1.5 eV, apart. RPBE has no dispersion term, so can put a state that dispersion binds, as it does a large adsorbed molecule, far too high. The methods' agreement is therefore also counted without it. A value “on a cluster” is a hybrid's on the slab, corrected to the named method on a cluster that is cut from it, and so isn't independent of that hybrid's."}], "members": [{"member": "Si(100)-(2×1), with one H on each dimer atom", "note": "Its own record lists a doubt.", "r²SCAN+rVV10": -0.36, "CCSD(T) on a cluster": -0.49, "HSE06-D3(BJ)": -0.54, "rev-vdW-DF2": -0.37, "RPBE": 0.38, "ωB97M-V on a cluster": -0.51}, {"member": "hydroxylated monoclinic HfO₂(-111), with 2.3 terminal OH and 2.3 bridging OH per nm²", "r²SCAN+rVV10": -0.74, "HSE06-D3(BJ)": -0.87, "rev-vdW-DF2": -0.6, "RPBE": 0.26}, {"member": "hydroxylated α-Al₂O₃(0001), with 15.3 bridging OH per nm²", "r²SCAN+rVV10": -0.39, "HSE06-D3(BJ)": -0.52, "rev-vdW-DF2": -0.36, "RPBE": 0.22}, {"member": "α-cristobalite SiO₂(101) with 4.9 single silanols per nm²", "r²SCAN+rVV10": -0.36, "CCSD(T) on a cluster": -0.42, "HSE06-D3(BJ)": -0.45, "rev-vdW-DF2": -0.32, "RPBE": 0.27, "ωB97M-V on a cluster": -0.42}, {"member": "β-Si₃N₄(0001) with 6.0 NH₂ and 6.0 NH per nm²", "r²SCAN+rVV10": -0.34, "CCSD(T) on a cluster": -0.42, "HSE06-D3(BJ)": -0.45, "rev-vdW-DF2": -0.29, "RPBE": 0.26, "ωB97M-V on a cluster": -0.42}], "agreement": {"margin": 0.03, "all methods but CCSD(T) on a cluster and RPBE and ωB97M-V on a cluster": {"on_each_member's_sign": {"agree": 5, "disagree": 0}, "on_each_pair's_order": {"agree": 5, "disagree": 0, "too_close_to_tell": 5}}, "all methods": {"on_each_member's_sign": {"agree": 0, "disagree": 5}, "on_each_pair's_order": {"agree": 2, "disagree": 3, "too_close_to_tell": 5}}, "HSE06-D3(BJ) against r²SCAN+rVV10": {"on_each_member's_sign": {"agree": 5, "disagree": 0}, "on_each_pair's_order": {"agree": 5, "disagree": 0, "too_close_to_tell": 5}, "mean_difference": -0.128, "mean_absolute_difference_as_percent_of_the_mean_size": 29.2, "mean_absolute_difference_in_changes_between_members_as_percent_of_their_mean_size": 24.1}, "rev-vdW-DF2 against r²SCAN+rVV10": {"on_each_member's_sign": {"agree": 5, "disagree": 0}, "on_each_pair's_order": {"agree": 5, "disagree": 0, "too_close_to_tell": 5}, "mean_difference": 0.05, "mean_absolute_difference_as_percent_of_the_mean_size": 12.3, "mean_absolute_difference_in_changes_between_members_as_percent_of_their_mean_size": 38.6}, "RPBE against r²SCAN+rVV10": {"on_each_member's_sign": {"agree": 0, "disagree": 5}, "on_each_pair's_order": {"agree": 2, "disagree": 1, "too_close_to_tell": 7}, "mean_difference": 0.716, "mean_absolute_difference_as_percent_of_the_mean_size": 163.5, "mean_absolute_difference_in_changes_between_members_as_percent_of_their_mean_size": 112.0}, "CCSD(T) on a cluster against r²SCAN+rVV10": {"on_each_member's_sign": {"agree": 3, "disagree": 0}, "on_each_pair's_order": {"agree": 0, "disagree": 0, "too_close_to_tell": 3}, "mean_difference": -0.09, "mean_absolute_difference_as_percent_of_the_mean_size": 25.5, "mean_absolute_difference_in_changes_between_members_as_percent_of_their_mean_size": null}, "ωB97M-V on a cluster against r²SCAN+rVV10": {"on_each_member's_sign": {"agree": 3, "disagree": 0}, "on_each_pair's_order": {"agree": 0, "disagree": 0, "too_close_to_tell": 3}, "mean_difference": -0.0967, "mean_absolute_difference_as_percent_of_the_mean_size": 27.4, "mean_absolute_difference_in_changes_between_members_as_percent_of_their_mean_size": null}}}, {"quantity": "the reaction energy, in eV", "methods_and_checks": [{"for": ["Si(100)-(2×1), with one H on each dimer atom"], "about": "Plane-wave PAW DFT on slabs in VASP 6.6.1, with no zero-point terms. A learned potential proposed the structures, r²SCAN+rVV10 converged them, and any other method is a single point on those. This sort of step hasn't been checked against measurements. Where 17 of our saddles' energies from the gas were set against experiments, mostly for small molecules on silicon and metals, r²SCAN+rVV10 was off by 0.38 eV on average (70% of their mean size), and too low in 16. On the same structures the error was 0.30 eV (55%) in rev-vdW-DF2, 0.28 eV (51%) in RPBE. These checks, and any counts of repeated searches, are from calculations in our DFT code, another code. On our DFT code's structures for 81 cases, VASP's barriers and energies differed from that code's by a mean 0.016 eV in r²SCAN+rVV10 (1.4% of their mean size), by 0.009 eV or less in HSE06-D3(BJ) and RPBE (under 1%), and by 0.031 eV in rev-vdW-DF2 (3%). In the 38 quickest of 64 cases that were repeated whole, r²SCAN+rVV10's values differed by a median 0.013 eV (1%). But three of those searches ended with another path or site, and had values up to fourfold, or 1.5 eV, apart. RPBE has no dispersion term, so can put a state that dispersion binds, as it does a large adsorbed molecule, far too high. The methods' agreement is therefore also counted without it. A value “on a cluster” is a hybrid's on the slab, corrected to the named method on a cluster that is cut from it, and so isn't independent of that hybrid's."}, {"for": ["hydroxylated monoclinic HfO₂(-111), with 2.3 terminal OH and 2.3 bridging OH per nm²", "hydroxylated α-Al₂O₃(0001), with 15.3 bridging OH per nm²"], "about": "Plane-wave PAW DFT on slabs in VASP 6.6.1, with no zero-point terms. A learned potential proposed the structures, r²SCAN+rVV10 converged them, and any other method is a single point on those. This sort of step missed our check against measurements. Against 4 measured apparent activation energies, of silanes with silica's OH and of water with Al–CH₃, with zero-point terms added, r²SCAN+rVV10 was off by 0.27 eV on average (31% of their mean size), and too low in 2. On the same structures the error was 0.26 eV (30%) in HSE06-D3(BJ), 0.28 eV (33%) in rev-vdW-DF2, 0.48 eV (56%) in RPBE. Of 5 differences over 0.3 eV between those cases, r²SCAN+rVV10 had the right sign in 3, and was off by 0.45 eV (55%) on average. One reference was measured in supercritical CO₂, and one is our slope through two measured rates. No barrier of a metal precursor, or on a nitride, was checked. As a rough test of energies, one molecule's ligand exchanges in r²SCAN+rVV10 released this share of a whole cycle's measured heat, which includes the film's condensation: 72% for Al₂O₃. These checks, and any counts of repeated searches, are from calculations in our DFT code, another code. On our DFT code's structures for 81 cases, VASP's barriers and energies differed from that code's by a mean 0.016 eV in r²SCAN+rVV10 (1.4% of their mean size), by 0.009 eV or less in HSE06-D3(BJ) and RPBE (under 1%), and by 0.031 eV in rev-vdW-DF2 (3%). In the 38 quickest of 64 cases that were repeated whole, r²SCAN+rVV10's values differed by a median 0.013 eV (1%). But three of those searches ended with another path or site, and had values up to fourfold, or 1.5 eV, apart. RPBE has no dispersion term, so can put a state that dispersion binds, as it does a large adsorbed molecule, far too high. The methods' agreement is therefore also counted without it."}, {"for": ["α-cristobalite SiO₂(101) with 4.9 single silanols per nm²", "β-Si₃N₄(0001) with 6.0 NH₂ and 6.0 NH per nm²"], "about": "Plane-wave PAW DFT on slabs in VASP 6.6.1, with no zero-point terms. A learned potential proposed the structures, r²SCAN+rVV10 converged them, and any other method is a single point on those. This sort of step missed our check against measurements. Against 4 measured apparent activation energies, of silanes with silica's OH and of water with Al–CH₃, with zero-point terms added, r²SCAN+rVV10 was off by 0.27 eV on average (31% of their mean size), and too low in 2. On the same structures the error was 0.26 eV (30%) in HSE06-D3(BJ), 0.28 eV (33%) in rev-vdW-DF2, 0.48 eV (56%) in RPBE. Of 5 differences over 0.3 eV between those cases, r²SCAN+rVV10 had the right sign in 3, and was off by 0.45 eV (55%) on average. One reference was measured in supercritical CO₂, and one is our slope through two measured rates. No barrier of a metal precursor, or on a nitride, was checked. As a rough test of energies, one molecule's ligand exchanges in r²SCAN+rVV10 released this share of a whole cycle's measured heat, which includes the film's condensation: 72% for Al₂O₃. These checks, and any counts of repeated searches, are from calculations in our DFT code, another code. On our DFT code's structures for 81 cases, VASP's barriers and energies differed from that code's by a mean 0.016 eV in r²SCAN+rVV10 (1.4% of their mean size), by 0.009 eV or less in HSE06-D3(BJ) and RPBE (under 1%), and by 0.031 eV in rev-vdW-DF2 (3%). In the 38 quickest of 64 cases that were repeated whole, r²SCAN+rVV10's values differed by a median 0.013 eV (1%). But three of those searches ended with another path or site, and had values up to fourfold, or 1.5 eV, apart. RPBE has no dispersion term, so can put a state that dispersion binds, as it does a large adsorbed molecule, far too high. The methods' agreement is therefore also counted without it. A value “on a cluster” is a hybrid's on the slab, corrected to the named method on a cluster that is cut from it, and so isn't independent of that hybrid's."}], "members": [{"member": "Si(100)-(2×1), with one H on each dimer atom", "note": "Its own record lists a doubt.", "r²SCAN+rVV10": -0.15, "HSE06-D3(BJ)": -0.27, "rev-vdW-DF2": -0.18, "RPBE": 0.03}, {"member": "hydroxylated monoclinic HfO₂(-111), with 2.3 terminal OH and 2.3 bridging OH per nm²", "r²SCAN+rVV10": -0.1, "HSE06-D3(BJ)": -0.13, "rev-vdW-DF2": -0.04, "RPBE": 0.35}, {"member": "hydroxylated α-Al₂O₃(0001), with 15.3 bridging OH per nm²", "r²SCAN+rVV10": -0.03, "HSE06-D3(BJ)": -0.07, "rev-vdW-DF2": 0.0, "RPBE": 0.49}, {"member": "α-cristobalite SiO₂(101) with 4.9 single silanols per nm²", "r²SCAN+rVV10": -0.05, "HSE06-D3(BJ)": -0.06, "rev-vdW-DF2": -0.05, "RPBE": 0.18}, {"member": "β-Si₃N₄(0001) with 6.0 NH₂ and 6.0 NH per nm²", "r²SCAN+rVV10": 0.17, "CCSD(T) on a cluster": -0.02, "HSE06-D3(BJ)": 0.09, "rev-vdW-DF2": 0.16, "RPBE": 0.48, "ωB97M-V on a cluster": 0.01}], "agreement": {"margin": 0.03, "all methods but RPBE and CCSD(T) on a cluster and ωB97M-V on a cluster": {"on_each_member's_sign": {"agree": 4, "disagree": 0, "too_close_to_tell": 1}, "on_each_pair's_order": {"agree": 8, "disagree": 0, "too_close_to_tell": 2}}, "all methods": {"on_each_member's_sign": {"agree": 0, "disagree": 3, "too_close_to_tell": 2}, "on_each_pair's_order": {"agree": 7, "disagree": 1, "too_close_to_tell": 2}}, "HSE06-D3(BJ) against r²SCAN+rVV10": {"on_each_member's_sign": {"agree": 4, "disagree": 0, "too_close_to_tell": 1}, "on_each_pair's_order": {"agree": 9, "disagree": 0, "too_close_to_tell": 1}, "mean_difference": -0.056, "mean_absolute_difference_as_percent_of_the_mean_size": 56.0, "mean_absolute_difference_in_changes_between_members_as_percent_of_their_mean_size": 38.0}, "rev-vdW-DF2 against r²SCAN+rVV10": {"on_each_member's_sign": {"agree": 4, "disagree": 0, "too_close_to_tell": 1}, "on_each_pair's_order": {"agree": 8, "disagree": 0, "too_close_to_tell": 2}, "mean_difference": 0.01, "mean_absolute_difference_as_percent_of_the_mean_size": 26.0, "mean_absolute_difference_in_changes_between_members_as_percent_of_their_mean_size": 31.0}, "RPBE against r²SCAN+rVV10": {"on_each_member's_sign": {"agree": 1, "disagree": 2, "too_close_to_tell": 2}, "on_each_pair's_order": {"agree": 7, "disagree": 1, "too_close_to_tell": 2}, "mean_difference": 0.338, "mean_absolute_difference_as_percent_of_the_mean_size": 338.0, "mean_absolute_difference_in_changes_between_members_as_percent_of_their_mean_size": 126.8}}}]}